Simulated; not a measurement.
{"formula": "TiNbPdCu", "space_group": "P4mm", "property": "relaxed structure and formation energy", "method": {"name": "r²SCAN", "program": "dft", "known_error": "On alloys and other crystals with few anions or none in our tests, it missed measured formation enthalpies by 0.05 eV per atom and volumes by 1.5% on average. Its competing phases and elements may have used any of our builds. Put on one zero, their energies agreed within 0.13 meV per atom in nine of ten, but about one magnetic run in fifty ended in another state."}, "notes": ["A learned potential took the relaxation's first steps, and DFT finished it. No distortion of lower symmetry was looked for, except any that an order of spins or orbitals brings, so the crystal may be unstable against one.", "The hull is built from a list of measured and predicted phases of these elements, in the same method. Most of those were relaxed by a learned potential and then loosely by DFT, which in a few left the potential's cell as it was.", "In our tests the cohesive energies of 22 transition metals missed by 0.4 eV per atom on average, and a compound carries its elements' errors in proportion.", "The states at the Fermi level are averaged over about 0.1 eV.", "Our list of phases has no other structure of this formula, so none was compared."], "values": {"formation_energy_eV_per_atom": -0.255, "energy_above_hull_meV_per_atom": 87, "cohesive_energy_eV_per_atom": 5.03, "band_gap_eV": 0.0, "states_at_fermi_level_per_eV_per_atom": 0.63, "unenhanced_sommerfeld_coefficient_mJ_per_K2_per_mol_of_atoms": 1.48, "density_g_per_cm3": 8.44, "volume_Å3_per_atom": 15.28, "magnetic_order": "none", "dimensions_of_bonding": 3, "is_polar": true, "nearest_neighbours_Å": {"Ti–Pd": 2.65, "Pd–Cu": 2.66, "Nb–Cu": 2.67}, "neighbours": {"Ti": "4 Pd at 2.65 Å, 2 Cu at 2.86 and 3.24 Å, 4 Nb at 2.87 Å and 4 Ti at 3.16 Å", "Nb": "4 Cu at 2.67 Å, 4 Ti at 2.87 Å, 2 Pd at 2.89 and 3.21 Å and 4 Nb at 3.16 Å", "Pd": "4 Ti at 2.65 Å, 4 Cu at 2.66 Å, 2 Nb at 2.89 and 3.21 Å and 4 Pd at 3.16 Å", "Cu": "4 Pd at 2.66 Å, 4 Nb at 2.67 Å, 2 Ti at 2.86 and 3.24 Å and 4 Cu at 3.16 Å"}, "lowest_mixture_of_other_formulas": [{"formula": "TiPdCu", "space_group": "Pnma", "share_of_atoms": 0.75, "formation_energy_eV_per_atom": -0.456, "structure_is_by_analogy": true}, {"formula": "Nb", "share_of_atoms": 0.25}], "energy_above_that_mixture_meV_per_atom": 87}, "structure": {"cell": {"a": 3.164, "c": 6.103}, "sites": [["Ti", "1a", 0, 0, 0], ["Nb", "1b", 0.5, 0.5, 0.2935], ["Pd", "1b", 0.5, 0.5, 0.7676], ["Cu", "1a", 0, 0, 0.5317]], "relaxed_in": "r²SCAN", "before_relaxation": {"source": "a calculated one from the Alexandria database", "space_group": "P4mm", "cell": {"a": 3.181, "c": 6.178}, "sites": [["Ti", "1a", 0, 0, 0], ["Nb", "1b", 0.5, 0.5, 0.2904], ["Pd", "1b", 0.5, 0.5, 0.7687], ["Cu", "1a", 0, 0, 0.5308]]}}, "notes_on_the_results": {"notes": ["The formation energy is relative to ω-Ti (lower in r²SCAN than its usual form), bcc Nb, fcc Pd (ferromagnetic in r²SCAN, unlike the real metal; the moments lower that metal by about 10 meV per Pd atom) and fcc Cu.", "No lower state came from starting with parallel or opposed spins."]}, "run_times": {"relaxation_and_ground_state": ["The learned potential PET-MAD, first guess at the structure, which DFT may not use (4 atoms): 13 s on 4 vCPUs (Intel Xeon).", "r²SCAN single point, 9 runs: from 10 s (4 atoms, 512 k-points, light settings) to 38 s (8 atoms, 256 k-points, spin-polarised, light settings) on 4 vCPUs, summing to 3.0 min.", "r²SCAN relaxation (4 atoms, 576 k-points, 5 steps): 18 s on 4 vCPUs (Intel Xeon).", "r²SCAN relaxation (4 atoms, 3,388 k-points, 6 steps): 18 s on 16 vCPUs (AMD EPYC).", "r²SCAN single point with band energies (4 atoms, 810 k-points, bands at 325 k-points): 16 s on 4 vCPUs (Intel Xeon).", "Together these used 20 vCPU-minutes."]}}